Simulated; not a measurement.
{"formula": "GeTe", "space_group": "Pnma", "property": "point defect", "of": {"defect": "Ge vacancy"}, "method": {"name": "r²SCAN+rVV10 supercell at one k-point, searched from several starting structures in PBEsol, corrected for its size, and set against HSE06's band edges", "program": "VASP 6.6.1, with our DFT code for the band edges and the permittivity, and pydefect 0.10.1 for the correction", "known_error": "This sort of defect wasn't checked systematically, but donors' levels deeper than 0.1 eV were 0.4 eV from measured ones on average, and anion vacancies' 0.6 eV; formation energies were 0.5 eV off for Schottky and Frenkel pairs, nearly all in halides, and a like calculation of neutral oxygen vacancies was 0.8 eV off."}, "notes": ["Charges from +2 to −2 were calculated, in a supercell of 48 atoms whose images lie 10.2 Å apart. There, at one mean-value k-point, away from Γ, VASP relaxed 35 defect structures with PBEsol, and then, with r²SCAN+rVV10, the best at each charge that the defect held. A relaxation stops, often at its first step in the second functional, once it is predicted to gain under 4 meV more in the first or 8 meV in the second, and that gain is counted. One that runs out of steps may have up to 50 meV left. The size correction (after Kumagai and Oba) uses a static permittivity of 15 to 33 by axis.", "At a charge of 0 or above, the vacancy's holes can bond the anions around it in many ways. So further starting structures brought those anions together, or moved one towards the empty site. The most promising new structures, if any, were also relaxed in r²SCAN+rVV10, and count where it finds them clearly lower. A still lower one isn't ruled out."], "caution": "Some of these results are doubtful; see the notes after them.", "values": {"stable_charges": null, "transition_levels": null, "formation_energy_with_fermi_level_at_valence_band_top_eV": null, "formation_energy_with_fermi_level_in_mid_gap_eV": null}, "structure": {"cell": {"a": 11.815, "b": 4.14, "c": 4.635}, "sites": [["Ge", "4c", 0.1299, 0.25, 0.0945], ["Te", "4c", 0.358, 0.25, 0.9925]], "relaxed_in": "r²SCAN+rVV10", "starting_structure": "a calculated one from the Materials Project"}, "ground_state": {"method": "r²SCAN+rVV10", "program": "our DFT code", "energy_above_hull_meV_per_atom": 57, "magnetic_order": "none"}, "notes_on_the_results": {"notes": ["The band edges are HSE06's, by our DFT code, 0.5 eV apart. Aligned by the mean electrostatic potential, HSE06's valence-band top lies 0.11 eV below r²SCAN+rVV10's, and its conduction-band bottom 0.13 eV above r²SCAN+rVV10's, whose gap is 0.30 eV with the supercell's settings. These values leave out spin–orbit coupling, which narrows the ground state's gap by 0.04 eV. Unless it is said below, a deep level stays put while those edges move, so its depth changes by that edge's shift.", "The defect's levels aren't settled, since the perfect crystal itself gains by the distortion that the defect sets off.", "What follows is what came out all the same, and none of it is settled. Started from the distortion around one of the defect's states, the perfect supercell falls by 0.16 eV in PBEsol, and each state's energy may hold a gain of that kind. The states that are counted give no level in the gap. At a charge of 0 the hole has a wide orbital made of the band's own states, so that hole's energy is counted from the valence-band top, and moves with it from r²SCAN to HSE06.", "At a charge of 0, its 3 nearest Te (at first 2.74 to 2.78 Å away) move by up to 0.2 Å outwards and 0.1 Å inwards.", "Formation energy, not settled: 0.76 eV with the Fermi level in mid-gap (0.76 eV at the valence-band top and 0.76 eV at the conduction-band bottom), under the conditions of growth that favour the defect most, with a chemical potential, counted from the element at 0 K, of 0.00 eV for Ge, in equilibrium with elemental Ge. These energies put the crystal 18 meV per atom above its competing phases of other formulas, which is within the functional's error, so it is taken as level with them, which narrows the chemical potentials' range or fixes them.", "The remaining notes are on the crystal's structure and ground state.", "Started from a learned potential's guess instead, DFT relaxes the crystal into another form, with space group Pnma and 26.71 Å³ per atom, which is 15 meV per atom lower.", "The crystal lies 57 meV per atom above another structure of this formula, one from Alexandria in space group R-3m.", "Another structure of this formula, one from the Materials Project in space group R3m, lies 32 meV per atom below the crystal.", "In r²SCAN+rVV10, a gap as narrow as this crystal's is often half the real one, or less."]}, "run_times": {"this_property": ["Our DFT code, r²SCAN single point, 2 runs (8 atoms): 10 s (36 k-points) and 14 s (168 k-points) on 4 vCPUs.", "Our DFT code, r²SCAN single point with band energies (8 atoms, 100 k-points, bands at 125 k-points): 10 s on 16 vCPUs (AMD EPYC).", "Our DFT code, r²SCAN single point with band energies, 3 runs (8 atoms): from 9 s (96 k-points, bands at 4 k-points) to 11 s (100 k-points, bands at 28 k-points) on 4 vCPUs (AMD EPYC), summing to 30 s.", "Our DFT code, HSE06 single point with band energies (8 atoms, 72 k-points, bands at 6 k-points): 2.0 min on 16 vCPUs (AMD EPYC).", "Our DFT code, r²SCAN DFPT Γ-point phonons, permittivity and Born charges with their ground state (8 atoms, 168 k-points, further k-points of its own for the field's response): 2.3 min on 16 vCPUs (AMD EPYC).", "pydefect, finite-size charge corrections, 16 runs: 2 to 3 s each on 4 vCPUs, summing to 36 s.", "Its runs, timed or not, include those on the perfect crystal, and any on an element, but not those behind its hull of competing phases."]}}